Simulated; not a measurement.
{"formula": "ZnIn2S4", "space_group": "Fd-3m", "property": "Bader charges", "method": {"name": "r²SCAN, with Bader's analysis of the density", "program": "our DFT code", "known_error": "In our tests on over 100 crystals, our DFT code's and VASP's mean charges of an element differed by 0.01 e in the median, and by about 0.3 e at most, in perchlorates, where our DFT code's match a calculation with all the electrons."}, "notes": ["A Bader charge is not an oxidation state: in a salt it's usually smaller, and in an alloy it also counts how the atoms share the space.", "Our own script averages the atoms' charges, and gives any maximum of the density on a bond between two like atoms of a non-metal or metalloid to those atoms.", "The remaining notes are on the crystal's structure and ground state.", "The gap in r²SCAN is typically 20 to 30% too narrow, by our tests."], "values": {"mean_charges_e": {"Zn": 1.01, "In": 1.47, "S": -0.99}, "mean_basin_volumes_Å3": {"Zn": 14.3, "In": 14.7, "S": 26.7}}, "structure": {"origin_choice": 2, "cell": {"a": 10.641}, "sites": [["Zn", "8a", 0.125, 0.125, 0.125], ["In", "16d", 0.5, 0.5, 0.5], ["S", "32e", 0.2541, 0.2541, 0.2541]], "relaxed_in": "r²SCAN", "starting_structure": "a calculated one from the Materials Project"}, "ground_state": {"method": "r²SCAN", "program": "our DFT code", "energy_above_hull_meV_per_atom": 0, "magnetic_order": "none"}, "run_times": {"this_property": ["Our DFT code, r²SCAN single point with Bader charges (14 atoms, 5×5×5 k-mesh): 8 s on 4 vCPUs (AMD EPYC)."]}}